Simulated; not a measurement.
{"formula": "Ho3Al5O12", "space_group": "Ia-3d", "property": "band gap", "method": {"name": "HSE06, without phonons or spin–orbit coupling", "program": "our DFT code"}, "notes": ["Real 4f levels can lie within the gap, and absorb light below it.", "The remaining notes are on the crystal's structure and ground state.", "Ho is calculated as trivalent, with its 4f electrons held in the core, so their moment and levels are left out. Its PAW file is pslibrary's, regenerated with an added f projector that was set by agreement with VASP."], "structure": {"cell": {"a": 11.963}, "sites": [["Ho", "24c", 0.125, 0, 0.25], ["Al", "16a", 0, 0, 0], ["Al", "24d", 0.375, 0, 0.25], ["O", "96h", 0.0304, 0.0513, 0.6491]], "relaxed_in": "r²SCAN", "starting_structure": "a calculated one from the Materials Project"}, "values": {"band_gap_eV": 6.35, "gap_type": "direct", "valence_top_at": "Γ", "conduction_bottom_at": "Γ", "least_direct_gap_eV": 6.35}, "ground_state": {"method": "r²SCAN", "program": "our DFT code", "energy_above_hull_meV_per_atom": 0, "band_gap_eV": 5.22, "magnetic_order_without_4f_moments": "none"}, "notes_on_the_results": {"on_the_method": {"known_error": "In our tests on 19 crystals other than halides to which it gave over 6 eV, HSE06 missed the measured gap, mostly an edge of absorption, by 0.65 eV on average, and was usually too narrow."}}, "run_times": {"this_property": ["Our DFT code, HSE06 single point with band energies (80 atoms, 2×2×2 k-mesh, bands at 1 k-point): 4.4 min on 32 vCPUs (Intel Xeon)."]}}